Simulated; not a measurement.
{"material": "amorphous B₅₄Si₄₆ oxynitride with 25% N", "nominal_atomic_percent": {"B": 21.28, "N": 15.15, "O": 45.45, "Si": 18.13}, "how_its_cells_were_made": "The learned potential PET-MAD-S 1.6 cooled 6 melts of about 99 atoms (starting temperature 3500 to 4400 K) at 96 to 120 K/ps, with its pressure corrected to DFT's, to 45% of their starting temperature, and then to 300 K in a few ps. VASP, in r²SCAN+rVV10 without spin, then relaxed each glass's atoms and volume at 0 K. Springs kept the hot anions from pairing. So fast a quench leaves more disorder than a real glass has, and the composition may really crystallise or unmix.", "caution": "Some of these results are doubtful; see the notes after them.", "cell": "Number 6 of 6. One cell's values scatter about the glass's.", "atoms_in_the_cell": {"B": 21, "N": 15, "O": 45, "Si": 18}, "structure": {"method": "A learned potential's quench, last relaxed in r²SCAN+rVV10 by our DFT code.", "cubic_cell_side_angstrom": 10.999, "positions_angstrom": {"B": [[1.67, 7.31, 8.38], [0.33, 10.48, 1.43], [1.6, 9.01, 5.0], [2.96, 5.19, 8.32], [7.03, 7.45, 5.43], [10.92, 5.74, 4.3], [8.92, 1.03, 4.47], [3.97, 4.32, 10.42], [4.84, 10.34, 2.15], [2.39, 7.53, 3.33], [3.13, 2.25, 0.6], [8.37, 5.04, 9.95], [0.25, 4.6, 2.05], [2.81, 1.78, 7.7], [9.13, 5.86, 2.66], [0.7, 1.45, 9.06], [9.54, 1.94, 6.03], [8.61, 8.77, 6.89], [3.26, 1.27, 5.44], [2.05, 8.69, 1.11], [4.0, 1.05, 9.71]], "N": [[10.41, 5.4, 2.97], [3.79, 0.87, 8.3], [2.43, 8.11, 4.61], [10.29, 1.16, 4.92], [8.54, 10.02, 7.63], [3.13, 2.36, 6.39], [0.86, 10.98, 2.68], [9.26, 4.06, 9.59], [9.87, 2.49, 7.23], [2.29, 0.99, 4.41], [7.43, 0.26, 0.97], [0.32, 0.04, 8.94], [7.95, 6.27, 2.46], [7.54, 5.99, 10.18], [1.16, 9.68, 0.5]], "O": [[0.23, 2.25, 10.09], [4.96, 5.2, 10.69], [8.25, 1.83, 5.35], [10.23, 6.57, 5.13], [2.95, 4.99, 6.98], [5.39, 7.66, 10.16], [1.62, 2.04, 8.25], [7.62, 4.18, 7.5], [2.86, 1.83, 1.86], [6.43, 0.95, 7.63], [0.75, 9.94, 5.32], [8.84, 0.58, 9.77], [8.42, 0.25, 3.48], [9.21, 2.32, 0.73], [6.34, 7.55, 4.25], [1.12, 5.27, 4.72], [3.61, 3.5, 0.46], [5.31, 4.17, 6.24], [5.5, 7.49, 1.83], [4.31, 0.4, 5.67], [3.53, 10.39, 2.37], [5.58, 9.77, 7.33], [2.9, 6.29, 3.04], [1.49, 4.18, 2.44], [2.51, 6.36, 8.88], [7.63, 8.94, 2.42], [0.92, 7.07, 7.26], [10.8, 4.33, 0.79], [7.7, 8.57, 5.87], [5.24, 0.98, 10.35], [3.42, 4.1, 4.44], [1.63, 8.5, 9.06], [2.97, 1.39, 10.53], [5.63, 5.84, 8.23], [10.07, 10.83, 1.04], [3.2, 8.23, 0.5], [9.5, 7.84, 7.25], [10.1, 9.1, 9.71], [5.8, 10.73, 2.98], [6.75, 10.0, 9.61], [3.39, 4.2, 9.18], [10.03, 5.22, 7.36], [5.23, 9.81, 0.81], [1.69, 8.18, 2.31], [7.04, 6.28, 6.11]], "Si": [[10.17, 3.24, 10.77], [6.94, 10.42, 8.03], [7.38, 10.52, 2.53], [9.21, 3.87, 7.81], [6.25, 10.84, 10.84], [6.41, 5.09, 7.0], [0.68, 9.57, 9.83], [4.78, 8.12, 0.55], [0.65, 0.36, 4.4], [2.3, 4.92, 3.65], [10.44, 6.63, 6.77], [6.88, 7.52, 2.73], [9.66, 10.47, 8.89], [2.46, 0.57, 2.77], [5.94, 6.15, 9.79], [3.71, 3.91, 6.04], [8.94, 0.77, 0.39], [4.97, 0.3, 7.16]]}}, "density": {"method": "The volume that VASP's r²SCAN+rVV10 gave after the learned potential's quench.", "known_error": "It was 4% from the measured density (root mean square) in 45 oxide glasses and dense films.", "g_per_cm3": 2.07}, "thermal_conductivity": {"method": "Calculated by the harmonic theory of Allen and Feldman, in r²SCAN+rVV10 without spin, by our plane-wave PAW DFT code. That relaxed the cell's atoms again at its volume, to 0.003 eV/Å, and found its force constants by perturbation theory, at 500 eV and Γ. They were interpolated to 4×4×4 wavevectors, with the long-ranged forces of the Born charges. A mode's diffusivity sums its couplings to the others by the heat flux, and we gave that sum's delta function a Gaussian's standard deviation of 1.9 meV, which is four spacings of the lower half of the modes. The modes have Bose–Einstein statistics, and the structure is frozen at every temperature. Anharmonicity, the long free paths of sound waves, any electrons' heat and a film's interfaces are left out.", "known_error": "It usually reads low, and it failed its check on films. For about 55 bulk oxide glasses at room temperature, it gave a median 0.8 of the measured value, and 0.65 to 1.1 for eight in ten. About a quarter of those were measured as diffusivities, which we multiplied by our own heat capacities. For 19 oxide and nitride films the median was 0.8 too, but that range was 0.5 to 1.6, and it predicted the changes between one laboratory's films no better than assuming none. In–Zn and In–Ga–Zn oxides read 0.45 to 0.75, and no oxide of Hf or Zr could be checked. Other temperatures are nearly unchecked, and the cold values can be much lower still, as Si₃N₄'s was at 100 K.", "at_300_k_w_per_m_k": 0.784, "along_x_y_and_z_at_300_k_w_per_m_k": [0.813, 0.68, 0.857], "by_temperature_w_per_m_k": {"100 K": 0.362, "150 K": 0.513, "200 K": 0.627, "250 K": 0.715, "300 K": 0.784, "400 K": 0.884, "500 K": 0.95, "600 K": 0.996}}, "dielectric_response": {"method": "Perturbation theory in r²SCAN+rVV10 by our DFT code, on a shifted 2×2×2 mesh, with the ions' part from the harmonic modes at Γ. One soft mode can dominate that part in a cell.", "known_error": "These weren't themselves checked against measurements. In 356 oxide cells both constants were a median 2% above those of a method in VASP, whose static constant erred by about 25% against measured oxides. That one was 1.6 to 1.8 times too high for five of nine films with much La or Zr, and only 0.4 to 0.6 of the four highest measured constants, those of Nb₂O₅, SrTa₂O₆, LaLuO₃ and a bismuth borate.", "electronic_dielectric_constant": 2.42, "static_dielectric_constant": 4.06, "mean_born_charges_e": {"B": 2.1, "N": -1.9, "O": -1.64, "Si": 3.23}}, "notes_on_the_results": {"caution": ["In this cell, as last relaxed in r²SCAN+rVV10 by our DFT code, boron has only two neighbours within 2 Å at 3 of 21 sites. The learned potential's fast quench often leaves such atoms, which a real glass needn't have. In r²SCAN+rVV10, cells with them typically have a harmonic mode at 1,800 to 2,100 cm⁻¹, which cells without them lack."]}, "run_times": ["r²SCAN+rVV10 relaxation, perturbation theory with a field and Allen–Feldman sums in our DFT code (99 atoms): 376 s on 16 vCPUs (AMD EPYC)."]}